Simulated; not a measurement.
{"formula": "CsVCl3", "space_group": "P6_3/mmc", "property": "refractive index and optical absorption", "method": {"name": "r²SCAN+U+rVV10 by independent particles, moved to HSE06's gap, without excitons, local fields, phonons or spin–orbit coupling", "program": "dft", "known_error": "We have no test on magnets, and in our tests on 54 other crystals with direct gaps over 1.2 eV, it missed the refractive index measured below the gap by 3% on average."}, "notes": ["In a magnet one shift for all transitions is crude, and those within an ion's own shell, which colour many such crystals, are missing.", "The onsets share the error of HSE06's gap. In our tests on 44 magnetic insulators of 3d metals, HSE06 missed the measured gap, mostly an edge of absorption, by 0.7 eV on average, and was usually too wide.", "The remaining notes are on the crystal's structure and ground state.", "In our tests on five chlorides and bromides, the gap in r²SCAN with a U was up to 1.5 eV too narrow.", "r²SCAN+U+rVV10 can choose the wrong magnetic order, or give one to a crystal that really has none."], "caution": "Some of these results are doubtful; see the notes after them.", "structure": {"cell": {"a": 7.182, "c": 6.005}, "sites": [["Cs", "2c", "1/3", "2/3", 0.25], ["V", "2a", 0, 0, 0], ["Cl", "6h", 0.8404, 0.6808, 0.25]], "relaxed_in": "r²SCAN+U+rVV10 (U = 1 eV on V)", "starting_structure": "a measured one from the Crystallography Open Database"}, "values": {"refractive_index_at_long_wavelengths": 1.76, "electronic_permittivity": 3.1, "refractive_index_at_589_nm": 1.79, "refractive_index_at_589_nm_by_polarisation": {"across c": 1.77, "along c": 1.83}, "birefringence_at_long_wavelengths": 0.053, "birefringence_at_589_nm": 0.061, "abbe_number": 42, "onset_of_direct_absorption_at_1_per_μm_eV": 4.57, "onset_above_band_gap_eV": 0.21, "onset_of_direct_absorption_at_10_per_μm_eV": 5.3, "direct_absorption_at_589_nm_per_μm": 0, "efficiency_of_an_ideal_solar_cell_0.5_μm_thick_by_direct_absorption_percent": 0.0}, "ground_state": {"method": "r²SCAN+U+rVV10", "program": "dft", "energy_above_hull_meV_per_atom": 0, "magnetic_order": "antiferromagnetic"}, "notes_on_the_results": {"notes": ["Every transition is moved up by 1.10 eV, which makes the least direct gap 4.43 eV, as in HSE06. The band gap in HSE06 is 4.36 eV, and without phonons nothing is absorbed between the two.", "The transition across r²SCAN+U+rVV10's least direct gap is forbidden or nearly so: its Kane energy 2|p|²/m is under 0.01 eV. The first transition at that point whose mean Kane energy is 1 eV or more lies 2.67 eV higher.", "The polarisations' onsets lie close together: their spread, from where one reaches 1 per μm to where all do, is 0.04 eV.", "Up to 11 eV, the mean ε₂, smoothed, has 5 peaks, of which the lowest in energy and the most prominent are 0.15 at 4.7 eV, 1.2 at 5.4 eV, 2.0 at 7.2 eV and 4.6 at 8.4 eV.", "The order of its spins splits polarisations that the given structure makes alike, so the spread of the onsets is unsure, and the birefringence may owe something to that order.", "The remaining notes are on the crystal's structure and ground state.", "An estimate puts this formula's other structure higher. It rests on a stored DFT result in the DFT code's r²SCAN+U, shifted by a fit to the scale of the DFT code's r²SCAN+U+rVV10. Only the shift depends on a structure that a learned potential relaxed."]}, "run_times": {"this_property": ["HSE06 single point with band energies (20 atoms, 12 k-points, bands at 8 k-points, spin-polarised): 64 s on 16 vCPUs (AMD EPYC).", "r²SCAN+U+rVV10 single point with independent-particle optics, 2 runs (20 atoms, 72 k-points, spin-polarised): 40 s (1 k-point for the optics, 62 empty bands) and 20 min (116 empty bands) on 16 vCPUs (AMD EPYC).", "Together these used 5.9 vCPU-hours."]}}